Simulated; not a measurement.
{"formula": "Ba4IrAu", "space_group": "C2/c", "property": "electric field gradients and quadrupole couplings", "method": {"name": "r²SCAN+rVV10", "program": "dft", "known_error": "In our tests on 74 crystals, none a known magnet or with a U, 83 quadrupole couplings lay typically 10% from the measured ones, but small ones can be far off, and in four salts with nearly degenerate d orbitals Fe's Mössbauer splittings were mostly 1.6 to 3 times too large."}, "notes": ["Spin–orbit coupling is left out, which can move the gradients at and beside Ir and Au. In our tests it moved some heavy elements' by next to nothing, and Bi's in Bi₂Se₃ by over half.", "The gradients are those of the magnetic state, whose order, uneven filling of the orbitals or slight distortion can give a site a gradient or an asymmetry that the structure's symmetry forbids.", "The remaining notes are on the crystal's structure and ground state.", "r²SCAN+rVV10 can give a metal moments that are too large, or that the real one lacks, and can choose the wrong order."], "caution": "Some of these results are doubtful; see the notes after them.", "values": {"sites": null}, "structure": {"cell": {"a": 9.314, "b": 17.881, "c": 7.809, "beta": 125.83}, "sites": [["Ba", "8f", 0.2308, 0.184, 0.2483], ["Ba", "8f", 0.2302, 0.0521, 0.7295], ["Ir", "4e", 0, 0.0767, 0.25], ["Au", "4e", 0, 0.5714, 0.25]], "relaxed_in": "r²SCAN+rVV10", "starting_structure": "a calculated one from the Alexandria database"}, "ground_state": {"method": "r²SCAN+rVV10", "program": "dft", "energy_above_hull_meV_per_atom": 43, "magnetic_order": "ferromagnetic", "kind_of_order_is_decided_in_this_method": false}, "notes_on_the_results": {"notes": ["The gradients are for atoms at rest. Vzz is the tensor's principal value of largest size, in 10²¹ V/m², and η its asymmetry. C_Q is the size of eQVzz/h, for ¹⁹⁷Au, which has spin 3/2 and Q = +547 mb (Stone, IAEA, INDC(NDS)-0833, 2021). A site's number counts its element's sites in the structure's order. None is given as a value, since a gradient at Au didn't settle.", "The gradient at Au didn't settle, since its Vzz of about +6.38 changes by 1.68 on a coarser mesh of k-points.", "Vzz at other sites: Ba1 −4.28, Ba2 −4.05 (with η = 0.95, so of unsure sign), Ir +2.27. Vzz at Ir is unsure, since it changes much with the k-points.", "At another element's site that isn't called unsure, a coarser mesh of k-points may change the gradient by up to a quarter, or by 0.04 × 10²¹ V/m² where it is small."]}, "run_times": {"this_property": ["r²SCAN+rVV10 single point with electric field gradients, 2 runs (12 atoms, spin-polarised, 800 eV cutoff): 5.8 min (189 k-points) and 12 min (384 k-points) on 16 vCPUs (AMD EPYC)."]}}